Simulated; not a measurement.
{"formula": "Ta5Ga4", "space_group": "P6_3/mcm", "property": "electric field gradients and quadrupole couplings", "method": {"name": "r²SCAN", "program": "dft", "known_error": "In our tests on 74 crystals, 83 quadrupole couplings of various elements lay typically 10% from the measured ones, and within 25% four times in five, though small ones can be far off."}, "notes": ["The gradients are for atoms at rest. Vzz is the tensor's principal value of largest size. A coupling is the size of eQVzz/h, for the isotope's tabulated quadrupole moment Q (Stone, IAEA, INDC(NDS)-0833, 2021). A site's number counts its element's sites in the structure's order.", "Spin–orbit coupling is left out, which can move the gradients at and beside Ta. In our tests it moved some heavy elements' by next to nothing, and Bi's in Bi₂Se₃ by over half."], "caution": "Some of these results are doubtful; see the notes after them.", "values": {"sites": {"Ta1": {"Vzz_1e21_V_per_m2": -15.7, "asymmetry": 0.0, "isotope": "181Ta", "quadrupole_coupling_size_MHz": 1200, "highest_NQR_line_MHz": 257}, "Ta2": {"Vzz_1e21_V_per_m2": 5.83, "asymmetry": 0.7, "isotope": "181Ta", "quadrupole_coupling_size_MHz": 447, "highest_NQR_line_MHz": 90.8}, "Ga1": {"Vzz_1e21_V_per_m2": 3.97, "asymmetry": 0.0, "Vzz_axis": "along c (towards a neighbouring Ga)", "isotope": "69Ga", "quadrupole_coupling_size_MHz": 16.4, "highest_NQR_line_MHz": 8.21}, "Ga2": {"Vzz_1e21_V_per_m2": -3.72, "asymmetry": 0.97, "isotope": "69Ga", "quadrupole_coupling_size_MHz": 15.4, "highest_NQR_line_MHz": 8.83}}}, "structure": {"cell": {"a": 7.916, "c": 5.412}, "sites": [["Ta", "4d", "1/3", "2/3", 0], ["Ta", "6g", 0.2797, 0, 0.25], ["Ga", "2b", 0, 0, 0], ["Ga", "6g", 0.614, 0, 0.25]], "relaxed_in": "r²SCAN", "starting_structure": "a guess, made by putting other elements into another crystal's structure, and relaxing or resizing it with learned potentials"}, "ground_state": {"method": "r²SCAN", "program": "dft", "energy_above_hull_meV_per_atom": 34, "magnetic_order": "none"}, "notes_on_the_results": {"notes": ["By Löwdin's projections, Ga1's p orbital along the axis of Vzz holds 0.74 electrons, and the two across it 0.83 each on average; Ga2's p orbital along the axis of Vzz holds 0.92 electrons, and the two across it 0.82 each on average. These counts move charge from anions to cations, so they compare only between sites with like neighbours, and to about 0.03 electron. In our tests an imbalance of under 0.2 electron followed the gradient poorly.", "At Ta1 and Ta2, a coarser mesh of k-points may change the gradient by up to a quarter, or by 0.04 × 10²¹ V/m² where it is small.", "Where the asymmetry is near 1, Vzz's sign and axis say little."]}, "run_times": {"this_property": ["r²SCAN single point with electric field gradients, 2 runs (18 atoms): 10 s (441 k-points) and 17 s (768 k-points) on 16 vCPUs (AMD EPYC).", "r²SCAN single point (18 atoms, 441 k-points): 14 s on 16 vCPUs (AMD EPYC).", "Together these used 11 vCPU-minutes."]}}